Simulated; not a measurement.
{"reaction": "[Co(H₂O)₆]²⁺ + CO₃²⁻ ⇌ [Co(CO₃)(H₂O)₄] + 2 H₂O", "what": "Binding of CO₃²⁻, to give Co(II) with 1 × carbonate, at a net charge of 0", "ligand": {"name": "carbonate", "as_a_neutral_molecule": "H₂CO₃", "SMILES_without_its_movable_protons,_and_with_its_donors_numbered": "[O-:1]C([O-:2])=[O:3]"}, "about": "An equilibrium in water at 25 °C and infinite dilution, of the sort that decides what wet etches, cleans and polishes dissolve and keep in solution. A complex here has one central atom, and is given in its lowest form found, with whatever number of bound waters that has. Ions and ligands are crossed to fill series, so many of these species would really precipitate, polymerise or react further, or form too slowly to be seen, and none of that is considered.", "series": ["Binding of CO₃²⁻, to give M(II) with 1 × carbonate, at a net charge of 0", "Binding of L, with a charge of −2, to give Co(II) with 1 × L, at a net charge of 0", "Binding of CO₃²⁻, to give Co(II) with n × carbonate, at a net charge of +2 − 2n"], "method": {"solvent": "There are two models of the water, both inside a continuum. The fuller one gives each solute 12 explicit outer waters, beyond any that are bound to its centre. The other has no outer waters. The continuum has no hydrogen bonds, and hydrates small or highly charged ions too weakly, so without outer waters a reaction that neutralises charge is often too favourable by many powers of ten.", "structures": "The learned potential OrbMol-v2, with a cheap continuum and corrections from DFT, searched the number of bound waters, the donors, the protons' places, the shape and the conformation. The lowest forms were then relaxed in B3LYP-D4 by PySCF, in C-PCM water with SMD's radii, with def2-SVP on H to F, def2-TZVP on heavier atoms (less the main groups' f functions), and diffuse functions on N, chalcogens and halogens. They were ranked by their free energy in ωB97M-V, the main method, less 8 kJ/mol for each bound water, which is our estimate of its gain from outer waters. The lowest was given outer waters, as were any close second and any likely form with one or two more bound waters, which may last only among outer ones. The lowest of those was then taken, by that method and the potential's vibrations, or by DFT's own where those were in doubt. It's used in every method. The model with no outer waters uses the form from which that cluster was begun, which needn't be its own lowest. Except under its clusters, a species is described below as it is with no outer waters.", "outer_waters": "The learned potential searched about 250 arrangements of the outer waters on that form, and B3LYP-D4 relaxed the whole of the likeliest cluster in which the solute keeps its protons and ligands. Its vibrations are from one-sided differences of DFT's forces, less the potential's estimate of their anharmonic error. A solute X has the chemical potential of X(H₂O)₁₂, less that of (H₂O)₁₂ at a twelfth of the liquid's concentration. One minimum so stands for the liquid's many arrangements. Bound waters may come off as it relaxes, which leaves more than 12 outer ones, and those further ones are subtracted at water's own chemical potential. The solute's conformation isn't searched again among the waters, so it may keep an inner hydrogen bond that they would really open. A free ligand, or an ion with only water's ligands, usually has the mean of two or three independent searches. Any CCSD(T) value with outer waters is ωB97M-V's, plus what CCSD(T) changes in the reaction without them, in which each proton is for this counted as H₃O⁺ less H₂O. There is none if a species has another form among the waters.", "free_energies": "All methods share the terms for nuclear motion: a rigid rotor with B3LYP-D4's unscaled harmonic vibrations, from differences of its forces, with Grimme's free-rotor entropy for modes under about 100 cm⁻¹. Small imaginary wavenumbers, which waters' nearly free turns often give, count as real. The terms include the spin's multiplicity and the symmetry number, which for a complex and its clusters is that of its donors on the nearest ideal polyhedron, halved if it's chiral and its ligand isn't. A linear complex has the whole molecule's, if that is larger. Other forms, conformers and orbital degeneracy aren't counted. Solutes are at 1 mol/L, and water is the pure liquid.", "energies": "Final energies are single points by PySCF, in the def2-TZVPD basis with density fitting, in SMD's continuum of water at 25 °C, with SMD18's radii for Br and I and at least 2 Å for each metal. Elements past Kr have def2's scalar-relativistic core potentials, and there is no other relativity, no spin–orbit coupling and no counterpoise correction. The second continuum is C-PCM, with 1.2 times the van der Waals radii (1.32 Å for H, and at least 2.4 Å for metals) and no surface tensions. The values in a vacuum are on the same structures. There most ions with two or more negative charges don't bind their last electrons, which only the basis holds in. Open shells are unrestricted. Several fillings of the centre's open shell were tried where its levels lie close.", "water": "With outer waters, a water molecule's chemical potential is the step from (H₂O)₁₂ to (H₂O)₁₃, by the means of about 16 searches of each. Without them, it's that of one molecule in the continuum, at 55.34 mol/L.", "properties": "Charges, spins and Wiberg's bond orders are of ωB97M-V's orbitals in SMD, in intrinsic atomic orbitals that are built on the free atoms' Hartree–Fock orbitals. The frontier levels are that calculation's too, where the lowest empty one is often a diffuse state, and the dipole is about the centre of mass.", "tests": "Of 464 species that were searched again with twice the starts, 13 came out over 14 kJ/mol lower with outer waters, which is 2.5 powers of ten in a constant, and 13 as much higher. The largest fall was 25 kJ/mol. Of 925 searches of outer waters on ions that had several, 1 ended over 25 kJ/mol above their middle one, or the lower of two. Such a stray is left out, but wouldn't be noticed in a complex with a ligand, which nearly always has only one. In 189 reactions with no outer waters, ωB97M-V/def2-QZVPPD was 2.9 kJ/mol from the main method on average (4.2% of their free energies' mean size). In 189 reactions with no outer waters, ωB97M-V by Psi4 was 0.9 kJ/mol from the main method on average (1.3% of their free energies' mean size).", "runs": "The runs below include those on rival forms, whose warnings needn't apply to the forms that are used."}, "results": [{"model": "with 12 outer waters", "equation": "[Co(H₂O)₆]²⁺ + CO₃²⁻ ⇌ [Co(CO₃)(H₂O)₄] + 2 H₂O", "known_error": "Against 553 binding constants that were measured, or follow from measured constants, ωB97M-V's values with 12 outer waters were 2.5 powers of ten off on average (50% of their mean size), with a mean error of +1.8. The other methods' average misses were: PBE0-D3(BJ) 3.3, r²SCAN-D4 2.9, CCSD(T) 2.5 (on 131). Between like-charged cases that differ only in the ion or the ligand, the 2741 changes were off by 67% of their measured mean size, and 92% of the 1754 of a power of ten or more had the right sign. Within one oxidation state, the 2708 changes were off by 67% of their measured mean size, and 92% of the 1736 of a power of ten or more had the right sign. The check of ωB97M-V, whose marks were 2 powers of ten, 50% and 85%, was missed. For the 172 with a ligand that we class, like this one, as binding by two donors, the mean error was +2.3, with a standard deviation of 1.8. For the 77 with this case's charges, the mean error was +2.1, with a standard deviation of 2.1. For the 52 with this ion, the mean error was +2.8, with a standard deviation of 2.4. For the 5 with this ligand, the mean error was +3.2, with a standard deviation of 1.6.", "scatter": "Independent searches of one solute's outer waters scatter by about 6 kJ/mol, which here is a standard deviation of about 1.3 in the value.", "log₁₀ K of binding": {"ωB97M-V": 8.3, "PBE0-D3(BJ)": 9.7, "r²SCAN-D4": 9.2}, "agreement": "The 3 methods agree in sign, and span 1.4, or 17% of ωB97M-V's value. They share the structures and the model of the water, whose errors aren't in that spread."}, {"model": "with no outer waters", "equation": "[Co(H₂O)₆]²⁺ + CO₃²⁻ ⇌ [Co(CO₃)(H₂O)₄] + 2 H₂O", "known_error": "Against 553 binding constants that were measured, or follow from measured constants, ωB97M-V's values with no outer waters were 9.3 powers of ten off on average (185% of their mean size), with a mean error of +9.3. The other methods' average misses were: PBE0-D3(BJ) 10.0, r²SCAN-D4 10.1, LC-ωPBE-D3(BJ) 10.4, CCSD(T) 9.1 (on 188). Between like-charged cases that differ only in the ion or the ligand, the 2741 changes were off by 121% of their measured mean size, and 93% of the 1754 of a power of ten or more had the right sign. Within one oxidation state, the 2708 changes were off by 120% of their measured mean size, and 93% of the 1736 of a power of ten or more had the right sign. The check of ωB97M-V, whose marks were 2 powers of ten, 50% and 85%, was missed. For the 172 with a ligand that we class, like this one, as binding by two donors, the mean error was +9.8, with a standard deviation of 4.6. For the 77 with this case's charges, the mean error was +10.2, with a standard deviation of 3.4. For the 52 with this ion, the mean error was +7.8, with a standard deviation of 5.1. For the 5 with this ligand, the mean error was +12.5, with a standard deviation of 2.1.", "log₁₀ K of binding": {"ωB97M-V": 16.4, "PBE0-D3(BJ)": 16.7, "r²SCAN-D4": 17.9, "LC-ωPBE-D3(BJ)": 16.8}, "agreement": "The 4 methods agree in sign, and span 1.5, or 9% of ωB97M-V's value. They share the structures and the model of the water, whose errors aren't in that spread.", "in_another_continuum": {"ωB97M-V in C-PCM": 25.3}}], "free_energy's_parts_kJ_per_mol": {"ωB97M-V energy in a vacuum": -1662.9, "ωB97M-V SMD solvation": 1588.2, "B3LYP-D4 nuclear motion, with spin and symmetry": -19.0, "total with no outer waters": -93.7, "ωB97M-V change to the model with outer waters": 46.2, "total with 12 outer waters": -47.5}, "species": [{"species": "[Co(H₂O)₆]²⁺", "spin": "quartet", "spins_tried": ["quartet"], "ωB97M-V_⟨S²⟩": 3.754, "coordination_number": 6, "shape": "octahedral", "bonds_to_the_centre": [{"donor": "H₂O", "B3LYP-D4_lengths_Å": [2.112, 2.113, 2.113, 2.126, 2.126, 2.126], "ωB97M-V_bond_orders": [0.16, 0.16, 0.16, 0.16, 0.16, 0.16]}], "ωB97M-V_charges_e": {"Co": 1.44, "H₂O, on average": 0.09}, "ωB97M-V_spin_on_the_centre": 2.8, "most_positive_proton": {"on": "O", "ωB97M-V_charge_e": 0.436, "B3LYP-D4_bond_length_Å": 0.971}, "ωB97M-V_levels_eV": {"highest filled": -10.672, "lowest empty": 0.311}, "ωB97M-V_dipole_D": 8.37, "ωB97M-V_SMD_solvation_energy_kJ_per_mol": -928.8, "B3LYP-D4_zero_point_energy_kJ_per_mol": 384.8, "B3LYP-D4_symmetric_stretch_of_the_bonds_to_the_centre_cm⁻¹": 346, "symmetry_number": 24, "searched": {"relaxations by the learned potential": 396, "constitutions ranked by DFT": 13, "forms that DFT began to relax": 12}, "other_forms": [{"form": "[Co(H₂O)₅]²⁺", "spin": "quartet", "shape": "trigonal bipyramidal", "donors": {"H₂O": 5}, "free_energy_above_it_with_no_outer_waters_kJ_per_mol": {"ωB97M-V": 27.5, "PBE0-D3(BJ)": 23.6, "r²SCAN-D4": 29.8, "LC-ωPBE-D3(BJ)": 21.7}}], "its_clusters_with_outer_waters": [{"hydrogen_bonds_given_to_the_outer_waters": 12, "hydrogen_bonds_taken_from_them": 6, "ωB97M-V_charge_on_them_e": 0.52, "B3LYP-D4_bonds_to_the_centre_Å": {"H₂O": [2.138, 2.142, 2.143, 2.153, 2.156, 2.156]}, "ωB97M-V_chemical_potential_less_that_with_no_outer_waters_kJ_per_mol": -12.3}, {"hydrogen_bonds_given_to_the_outer_waters": 12, "hydrogen_bonds_taken_from_them": 3, "ωB97M-V_charge_on_them_e": 0.63, "B3LYP-D4_bonds_to_the_centre_Å": {"H₂O": [2.072, 2.134, 2.137, 2.148, 2.15, 2.172]}, "ωB97M-V_chemical_potential_less_that_with_no_outer_waters_kJ_per_mol": -23.4}, {"hydrogen_bonds_given_to_the_outer_waters": 12, "hydrogen_bonds_taken_from_them": 4, "ωB97M-V_charge_on_them_e": 0.59, "B3LYP-D4_bonds_to_the_centre_Å": {"H₂O": [2.073, 2.13, 2.151, 2.156, 2.162, 2.167]}, "ωB97M-V_chemical_potential_less_that_with_no_outer_waters_kJ_per_mol": -14.9}]}, {"species": "CO₃²⁻", "spin": "singlet", "ωB97M-V_most_negative_donor's_charge_e": -0.93, "ωB97M-V_levels_eV": {"highest filled": -8.103, "lowest empty": 1.216}, "ωB97M-V_dipole_D": 0.0, "ωB97M-V_SMD_solvation_energy_kJ_per_mol": -1076.3, "B3LYP-D4_zero_point_energy_kJ_per_mol": 35.7, "symmetry_number": 6, "searched": {"relaxations by the learned potential": 132, "constitutions ranked by DFT": 1, "forms that DFT began to relax": 3}, "its_clusters_with_outer_waters": [{"hydrogen_bonds_given_to_the_outer_waters": 0, "hydrogen_bonds_taken_from_them": 8, "ωB97M-V_charge_on_them_e": -0.66, "ωB97M-V_chemical_potential_less_that_with_no_outer_waters_kJ_per_mol": -55.6}, {"hydrogen_bonds_given_to_the_outer_waters": 0, "hydrogen_bonds_taken_from_them": 8, "ωB97M-V_charge_on_them_e": -0.66, "ωB97M-V_chemical_potential_less_that_with_no_outer_waters_kJ_per_mol": -47.8}, {"hydrogen_bonds_given_to_the_outer_waters": 0, "hydrogen_bonds_taken_from_them": 7, "ωB97M-V_charge_on_them_e": -0.65, "ωB97M-V_chemical_potential_less_that_with_no_outer_waters_kJ_per_mol": -48.0}]}, {"species": "[Co(CO₃)(H₂O)₄]", "spin": "quartet", "spins_tried": ["quartet"], "ωB97M-V_⟨S²⟩": 3.755, "coordination_number": 6, "shape": "distorted octahedral", "opposite_each_other": ["H₂O and H₂O", "H₂O and O of CO₃", "H₂O and O of CO₃"], "bonds_to_the_centre": [{"donor": "O of CO₃", "B3LYP-D4_lengths_Å": [2.088, 2.094], "ωB97M-V_bond_orders": [0.21, 0.21]}, {"donor": "H₂O", "B3LYP-D4_lengths_Å": [2.132, 2.133, 2.156, 2.168], "ωB97M-V_bond_orders": [0.15, 0.15, 0.14, 0.14]}], "ωB97M-V_charges_e": {"Co": 1.4, "CO₃": -1.74, "H₂O, on average": 0.08}, "ωB97M-V_spin_on_the_centre": 2.77, "most_positive_proton": {"on": "O", "ωB97M-V_charge_e": 0.434, "B3LYP-D4_bond_length_Å": 0.971}, "ωB97M-V_levels_eV": {"highest filled": -8.821, "lowest empty": 0.504}, "ωB97M-V_dipole_D": 25.47, "ωB97M-V_SMD_solvation_energy_kJ_per_mol": -355.3, "B3LYP-D4_zero_point_energy_kJ_per_mol": 297.4, "symmetry_number": 2, "searched": {"relaxations by the learned potential": 176, "constitutions ranked by DFT": 25, "forms that DFT began to relax": 9}, "other_forms": [{"form": "[Co(CO₃)(H₂O)₅]", "spin": "quartet", "shape": "octahedral", "donors": {"O of CO₃": 1, "H₂O": 5}, "free_energy_above_it_with_no_outer_waters_kJ_per_mol": {"ωB97M-V": 12.9, "PBE0-D3(BJ)": 11.6, "r²SCAN-D4": 9.0, "LC-ωPBE-D3(BJ)": 16.6}}, {"form": "[Co(CO₃)(H₂O)₃]", "spin": "quartet", "shape": "trigonal bipyramidal", "donors": {"O of CO₃": 2, "H₂O": 3}, "free_energy_above_it_with_no_outer_waters_kJ_per_mol": {"ωB97M-V": 12.1, "PBE0-D3(BJ)": 6.3, "r²SCAN-D4": 11.4, "LC-ωPBE-D3(BJ)": 5.1}}], "B3LYP-D4_harmonic_wavenumbers_cm⁻¹": "56 71 79 116 118 125 131 134 138 144 148 150 184 225 225 288 301 307 330 362 373 386 412 516 532 547 553 668 731 839 1063 1306 1535 1576 1576 1578 1580 3751 3753 3753 3754 3827 3828 3828 3830", "B3LYP-D4_atoms_Å": "Co 0.000 0.000 0.000; O 1.514 -0.729 1.239; C 0.644 -1.081 2.153; O -0.598 -0.815 1.834; O 0.973 -1.626 3.239; O -1.876 0.330 -0.959; O 1.108 0.906 -1.580; O -0.080 1.953 0.910; O 0.102 -1.869 -1.092; H -2.413 1.052 -0.594; H -1.852 0.483 -1.918; H 0.650 1.592 -2.093; H 1.468 0.289 -2.237; H -0.532 2.650 0.408; H -0.505 1.946 1.783; H 0.398 -2.615 -0.545; H -0.736 -2.160 -1.488", "forms_compared_with_outer_waters": {"about": "Each is from its own search, and as DFT left it. Their free energies are by ωB97M-V and the learned potential's vibrations, and are unsure by about 10 kJ/mol. ", "forms": [{"form": "[Co(CO₃)(H₂O)₄]", "spin": "quartet", "shape": "octahedral", "donors": {"O of CO₃": 2, "H₂O": 4}, "free_energy_kJ_per_mol": 0}, {"form": "[Co(CO₃)(H₂O)₅]", "spin": "quartet", "shape": "octahedral", "donors": {"O of CO₃": 1, "H₂O": 5}, "free_energy_kJ_per_mol": 15}]}, "its_clusters_with_outer_waters": [{"hydrogen_bonds_given_to_the_outer_waters": 7, "hydrogen_bonds_taken_from_them": 5, "ωB97M-V_charge_on_them_e": 0.09, "B3LYP-D4_bonds_to_the_centre_Å": {"O of CO₃": [2.103, 2.168], "H₂O": [2.115, 2.115, 2.161, 2.163]}, "ωB97M-V_chemical_potential_less_that_with_no_outer_waters_kJ_per_mol": -39.2}], "the_first_cluster's_B3LYP-D4_atoms_Å": "Co 0.000 0.000 0.000; O 1.700 -0.281 1.205; C 1.018 -0.752 2.196; O -0.276 -0.746 2.017; O 1.565 -1.206 3.246; O -2.039 -0.284 -0.663; O 0.900 0.768 -1.753; O -0.471 1.966 0.620; O 0.344 -1.952 -0.861; H -2.149 -0.102 -1.610; H -2.251 -1.248 -0.559; H 1.098 1.730 -1.649; H 1.770 0.317 -1.884; H 0.083 2.620 0.134; H -0.382 2.181 1.584; H 1.190 -2.383 -0.596; H -0.394 -2.557 -0.637; O -1.625 0.279 4.119; H -1.080 -0.147 4.822; H -1.210 -0.095 3.299; O 2.877 -2.839 -0.348; H 3.162 -3.707 -0.669; H 3.201 -2.772 0.589; O -3.773 -1.458 3.926; H -3.078 -0.773 4.087; H -3.988 -1.809 4.803; O 3.304 -0.565 -1.860; H 3.762 -0.757 -2.692; H 3.205 -1.431 -1.396; O 3.611 3.409 0.309; H 3.829 2.439 0.377; H 4.352 3.803 -0.175; O -2.152 -2.955 -0.178; H -2.160 -3.042 0.815; H -2.757 -3.628 -0.524; O 1.253 3.369 -0.989; H 2.142 3.467 -0.551; H 1.098 4.185 -1.488; O 3.718 -2.557 2.234; H 3.785 -3.399 2.710; H 2.985 -2.064 2.685; O 4.089 0.750 0.508; H 4.034 0.385 -0.400; H 3.273 0.379 0.926; O -1.854 -2.928 2.486; H -2.599 -2.528 2.989; H -1.212 -2.183 2.391; O -0.285 2.543 3.278; H -0.740 3.367 3.508; H -0.813 1.825 3.704; O 0.237 -1.149 5.603; H 0.718 -1.244 4.738; H -0.088 -2.038 5.809"}], "run_times": ["a search by a learned potential (OrbMol-v2, with a cheap continuum), with single points by B3LYP-D4 in C-PCM water in PySCF, 4 runs (3 to 22 atoms): 18 to 286 s each on 8 vCPUs (AMD EPYC).", "relaxation of the likeliest forms by B3LYP-D4 in C-PCM water, in PySCF, 3 runs (20 to 22 atoms): 819 to 2,162 s each on 8 vCPUs (AMD EPYC, Intel Xeon).", "a search by a learned potential (OrbMol-v2, with a cheap continuum), with single points and forces by B3LYP-D4 in C-PCM water in PySCF, 2 runs (20 to 22 atoms): 264 to 914 s each on 8 vCPUs (AMD EPYC, Intel Xeon).", "relaxation of the likeliest forms by B3LYP-D4 in C-PCM water, in PySCF, 2 runs (3 to 4 atoms): 17 to 41 s each on 4 vCPUs (AMD EPYC, Intel Xeon).", "vibrations by B3LYP-D4 in C-PCM water, in PySCF, 2 runs (3 to 4 atoms): 5 to 15 s each on 4 vCPUs (AMD EPYC, Intel Xeon).", "def2-TZVPD single points in PySCF, in four functionals in SMD water, and in ωB97M-V also in C-PCM and a vacuum, 10 runs (3 to 20 atoms): 11 to 1,455 s each on 4 vCPUs (AMD EPYC, Intel Xeon).", "vibrations by B3LYP-D4 in C-PCM water, in PySCF, 5 runs (14 to 20 atoms): 232 to 860 s each on 16 vCPUs (AMD EPYC, Intel Xeon).", "a search of outer waters by a learned potential (OrbMol-v2, with a cheap continuum), 8 runs (40 to 56 atoms): 610 to 971 s each on 32 vCPUs (AMD EPYC, Intel Xeon).", "relaxation with outer waters by B3LYP-D4 in C-PCM water, in PySCF, 7 runs (40 to 55 atoms): 580 to 3,816 s each on 16 vCPUs (AMD EPYC, Intel Xeon).", "vibrations with outer waters by B3LYP-D4 in C-PCM water, in PySCF, 15 runs (40 to 55 atoms): 899 to 2,063 s each on 32 vCPUs (AMD EPYC, Intel Xeon).", "def2-TZVPD single points in PySCF, in three functionals in SMD water, 4 runs (53 to 55 atoms): 1,372 to 1,709 s each on 16 vCPUs (AMD EPYC, Intel Xeon).", "def2-TZVPD single points in PySCF, in three functionals in SMD water, 3 runs (40 atoms): 715 to 918 s each on 8 vCPUs (AMD EPYC, Intel Xeon).", "relaxation with outer waters by B3LYP-D4 in C-PCM water, in PySCF (56 atoms): 2,292 s on 32 vCPUs (AMD EPYC).", "def2-TZVPD single points in PySCF, in three functionals in SMD water (56 atoms): 1,248 s on 32 vCPUs (AMD EPYC)."]}